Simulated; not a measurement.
{"formula": "SrZnSnSe4", "space_group": "Ama2", "property": "infrared spectrum", "method": {"name": "r²SCAN+rVV10, from the harmonic vibrations at Γ and the Born charges, with the response to a field in r²SCAN", "program": "dft", "known_error": "In our tests of r²SCAN on 200 measured infrared and Raman lines of 41 crystals, half of the frequencies were within 1.6% and nine in ten within 7%, soft ones worst, but no intensity was compared with a measurement."}, "notes": ["By symmetry, the optical modes are 8A2, seen in Raman spectra alone; and 11A1 + 8B1 + 12B2, seen in both Raman and infrared spectra.", "Only a few kinds of bond are examined in naming a mode's motion, so it may also stretch others.", "The lines are at their harmonic, transverse frequencies. Stability away from Γ wasn't calculated. Intensities are areas, averaged over directions and for a mole of the formula as it's written. A relative one has the largest as 100, and is null where symmetry forbids the line. Brackets give the direction of the field that is absorbed. Only the main shares of the kinetic energy are given.", "The values leave out spin–orbit coupling.", "The remaining notes are on the crystal's structure and ground state.", "The gap in r²SCAN+rVV10 is typically 20 to 30% too narrow, by our tests."], "values": {"infrared_active_lines": 31, "strongest_line_cm-1": 235, "its_intensity_km_per_mol": 226, "total_intensity_km_per_mol": 1212, "highest_polar_longitudinal_frequency_cm-1": 274, "lines": [{"frequency_cm-1": 40, "symmetry": "A1 (∥ c)", "relative_intensity": 0, "raman_active": true, "kinetic_energy": "Se 56%, Sn 22%, Zn 21%"}, {"frequency_cm-1": 49, "symmetry": "B2 (∥ b)", "relative_intensity": 0, "raman_active": true, "kinetic_energy": "Se 57%, Sn 29%"}, {"frequency_cm-1": 52, "symmetry": "A2", "relative_intensity": null, "raman_active": true, "kinetic_energy": "Sr 56%, Se 38%"}, {"frequency_cm-1": 57, "symmetry": "B1 (∥ a)", "relative_intensity": 1, "raman_active": true, "kinetic_energy": "Sr 54%, Se 44%"}, {"frequency_cm-1": 61, "symmetry": "A2", "relative_intensity": null, "raman_active": true, "kinetic_energy": "Sn 50%, Se 44%"}, {"frequency_cm-1": 65, "symmetry": "A2", "relative_intensity": null, "raman_active": true, "kinetic_energy": "Se 45%, Zn 38%"}, {"frequency_cm-1": 69, "symmetry": "B1 (∥ a)", "relative_intensity": 3, "raman_active": true, "kinetic_energy": "Se 45%, Zn 34%, Sn 20%"}, {"frequency_cm-1": 74, "symmetry": "B2 (∥ b)", "relative_intensity": 2, "raman_active": true, "kinetic_energy": "Sr 38%, Zn 33%, Se 29%"}, {"frequency_cm-1": 76, "symmetry": "A1 (∥ c)", "relative_intensity": 5, "raman_active": true, "kinetic_energy": "Sr 46%, Sn 27%, Se 19%"}, {"frequency_cm-1": 83, "symmetry": "B1 (∥ a)", "relative_intensity": 0, "raman_active": true, "kinetic_energy": "Sr 40%, Se 38%, Sn 17%"}, {"frequency_cm-1": 91, "symmetry": "B2 (∥ b)", "relative_intensity": 4, "raman_active": true, "kinetic_energy": "Se 33%, Sn 33%, Sr 23%"}, {"frequency_cm-1": 93, "symmetry": "A1 (∥ c)", "relative_intensity": 6, "raman_active": true, "kinetic_energy": "Se 42%, Zn 29%, Sr 21%"}, {"frequency_cm-1": 99, "symmetry": "A2", "relative_intensity": null, "raman_active": true, "kinetic_energy": "Se 98%"}, {"frequency_cm-1": 100, "symmetry": "B1 (∥ a)", "relative_intensity": 0, "raman_active": true, "kinetic_energy": "Se 98%"}, {"frequency_cm-1": 112, "symmetry": "A2", "relative_intensity": null, "raman_active": true, "kinetic_energy": "Se 83%, Sr 16%"}, {"frequency_cm-1": 114, "symmetry": "B2 (∥ b)", "relative_intensity": 0, "raman_active": true, "kinetic_energy": "Se 37%, Sr 37%"}, {"frequency_cm-1": 119, "symmetry": "A1 (∥ c)", "relative_intensity": 15, "raman_active": true, "kinetic_energy": "Se 67%"}, {"frequency_cm-1": 122, "symmetry": "B1 (∥ a)", "relative_intensity": 0, "raman_active": true, "kinetic_energy": "Se 59%, Sr 38%"}, {"frequency_cm-1": 124, "symmetry": "A2", "relative_intensity": null, "raman_active": true, "kinetic_energy": "Se 84%"}, {"frequency_cm-1": 127, "symmetry": "B2 (∥ b)", "relative_intensity": 36, "raman_active": true, "kinetic_energy": "Se 57%, Sr 38%"}, {"frequency_cm-1": 130, "symmetry": "A1 (∥ c)", "relative_intensity": 9, "raman_active": true, "kinetic_energy": "Se 60%, Sn 21%"}, {"frequency_cm-1": 137, "symmetry": "B2 (∥ b)", "relative_intensity": 63, "raman_active": true, "kinetic_energy": "Se 42%, Sr 37%"}, {"frequency_cm-1": 143, "symmetry": "B1 (∥ a)", "relative_intensity": 80, "raman_active": true, "kinetic_energy": "Sr 50%, Se 47%"}, {"frequency_cm-1": 152, "symmetry": "A1 (∥ c)", "relative_intensity": 3, "raman_active": true, "kinetic_energy": "Se 74%, Zn 26%", "motion": "stretches Zn–Se"}, {"frequency_cm-1": 153, "symmetry": "B2 (∥ b)", "relative_intensity": 21, "raman_active": true, "kinetic_energy": "Se 61%, Zn 35%", "motion": "stretches Zn–Se"}, {"frequency_cm-1": 154, "symmetry": "A1 (∥ c)", "relative_intensity": 10, "raman_active": true, "kinetic_energy": "Se 75%, Zn 16%", "motion": "stretches Zn–Se"}, {"frequency_cm-1": 160, "symmetry": "B2 (∥ b)", "relative_intensity": 0, "raman_active": true, "kinetic_energy": "Se 82%"}, {"frequency_cm-1": 161, "symmetry": "A2", "relative_intensity": null, "raman_active": true, "kinetic_energy": "Se 51%, Zn 41%", "motion": "stretches Zn–Se"}, {"frequency_cm-1": 162, "symmetry": "B1 (∥ a)", "relative_intensity": 5, "raman_active": true, "kinetic_energy": "Se 55%, Zn 39%", "motion": "stretches Zn–Se"}, {"frequency_cm-1": 196, "symmetry": "A1 (∥ c)", "relative_intensity": 4, "raman_active": true, "kinetic_energy": "Se 91%", "motion": "stretches Sn–Se"}, {"frequency_cm-1": 199, "symmetry": "B2 (∥ b)", "relative_intensity": 0, "raman_active": true, "kinetic_energy": "Se 89%", "motion": "stretches Sn–Se"}, {"frequency_cm-1": 225, "symmetry": "A1 (∥ c)", "relative_intensity": 38, "raman_active": true, "kinetic_energy": "Se 67%, Sn 33%", "motion": "stretches Sn–Se"}, {"frequency_cm-1": 226, "symmetry": "B2 (∥ b)", "relative_intensity": 20, "raman_active": true, "kinetic_energy": "Se 66%, Sn 32%", "motion": "stretches Sn–Se"}, {"frequency_cm-1": 230, "symmetry": "B1 (∥ a)", "relative_intensity": 56, "raman_active": true, "kinetic_energy": "Se 61%, Sn 33%", "motion": "stretches Sn–Se"}, {"frequency_cm-1": 235, "symmetry": "A1 (∥ c)", "relative_intensity": 100, "raman_active": true, "kinetic_energy": "Zn 50%, Se 42%", "motion": "stretches Zn–Se"}, {"frequency_cm-1": 235, "symmetry": "B2 (∥ b)", "relative_intensity": 36, "raman_active": true, "kinetic_energy": "Zn 50%, Se 41%", "motion": "stretches Zn–Se"}, {"frequency_cm-1": 243, "symmetry": "A2", "relative_intensity": null, "raman_active": true, "kinetic_energy": "Se 58%, Sn 34%", "motion": "stretches Sn–Se"}, {"frequency_cm-1": 270, "symmetry": "B2 (∥ b)", "relative_intensity": 12, "raman_active": true, "kinetic_energy": "Se 52%, Sn 39%", "motion": "stretches Sn–Se"}, {"frequency_cm-1": 270, "symmetry": "A1 (∥ c)", "relative_intensity": 6, "raman_active": true, "kinetic_energy": "Se 54%, Sn 37%", "motion": "stretches Sn–Se"}]}, "structure": {"cell": {"a": 10.876, "b": 10.957, "c": 6.569}, "sites": [["Sr", "4a", 0, 0, 0], ["Zn", "4b", 0.25, 0.1503, 0.4306], ["Sn", "4b", 0.25, 0.2791, 0.9977], ["Se", "4b", 0.25, 0.0852, 0.7785], ["Se", "4b", 0.25, 0.4486, 0.7447], ["Se", "8c", 0.075, 0.2516, 0.2522]], "relaxed_in": "r²SCAN+rVV10", "starting_structure": "a calculated one, made by putting other elements into a structure from the Materials Project or the Crystallography Open Database and relaxing it with the learned potential PET-OMat"}, "ground_state": {"method": "r²SCAN+rVV10", "program": "dft", "energy_above_hull_meV_per_atom": 12, "magnetic_order": "none"}, "notes_on_the_results": {"notes": ["The Born charges, as means over directions and each element's atoms, are 2.59 for Sr, 2.01 for Zn, 3.03 for Sn and −1.91 for Se. A line's dipole needn't follow from the mean Born charges, since their principal values run from 1.38 to 2.68 for Zn and from −2.61 to −1.48 for Se."]}, "run_times": {"this_property": ["r²SCAN+rVV10 finite-difference Γ-point phonons with their ground state (14 atoms, 48 k-points): 2.2 min on 16 vCPUs (AMD EPYC).", "r²SCAN DFPT permittivity and Born charges with their ground state (14 atoms, 48 k-points, further k-points of its own for the field's response): 88 s on 4 vCPUs (AMD EPYC 9R45).", "Together these used 41 vCPU-minutes."]}}